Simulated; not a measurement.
{"formula": "Cu2CdSnTe3Se", "space_group": "Cm", "property": "Seebeck coefficient against doping and temperature", "of": {"carriers": "electrons"}, "method": {"name": "Boltzmann equation at a constant relaxation time, on r²SCAN's bands with spin–orbit coupling and without rVV10", "program": "The DFT code and BoltzTraP2 26.3.1", "known_error": "In our tests on six undoped semimetals at 300 K, it had the wrong sign in four, and missed the measured coefficients by 9 to 177 μV/K. In later tests with the DFT code on ScAs and WSi₂, whose bands overlap by over 1 eV, it had the right signs, and missed their small coefficients by up to 7 μV/K. In our tests on 18 doped crystals with gaps under 1 eV in r²SCAN, it missed 76 measured coefficients by 24 μV/K in the median, and nine in ten by under 100."}, "notes": ["BoltzTraP2 interpolated the bands from 414 k-points that symmetry leaves distinct, and misses further points near the edges by about 2 meV.", "The undoped values hang on the gap, and the coefficient above all on the assumption that electrons and holes have the same relaxation time.", "Each mass is that of one parabolic band with as many electrons and the same conductivity or Seebeck coefficient. Those are of the electrons alone, and count the undoped crystal's own among them.", "The values without an axis are for grains of all orientations side by side. In so low a symmetry the axes are the conductivity's principal ones, which are found anew at each doping and temperature.", "While one sign of carrier conducts, the coefficient depends on how the relaxation time changes with energy, and not on its length. The second set of values has scattering in proportion to the density of states, which in doped crystals missed measurements by more, nearly always falling short, and sometimes had the wrong sign.", "Doping only moves the Fermi level in the static crystal's bands, which is crude at 10²¹ per cm³. Phonon drag and polarons are left out, and whether the crystal can be so doped or so heated isn't calculated.", "The remaining notes are on the crystal's structure and ground state.", "r²SCAN+rVV10 puts Cu's and Ag's filled d levels too high, so such a compound's gap is typically 0.6 to 1.1 eV too narrow, and can close.", "With spin–orbit coupling a gap in r²SCAN+rVV10 is usually too narrow, so it needn't be nearer the real one than the gap without."], "caution": "Some of these results are doubtful; see the notes after them.", "values": {"net_doping_per_cm3": [1e+18, 1e+19, 1e+20, 1e+21], "seebeck_coefficient_microvolt_per_K": {"300 K": [-83, -124, -50, null], "600 K": [-61, -103, -96, null], "900 K": [-49, -70, -125, null]}, "seebeck_coefficient_with_scattering_by_density_of_states_microvolt_per_K": {"300 K": [-119, -80, 1, null], "600 K": [-102, -93, -16, null], "900 K": [-84, -81, -36, null]}, "seebeck_coefficient_by_axis_microvolt_per_K": {"best conducting": {"300 K": [-69, -124, -49, null], "600 K": [-54, -100, -96, null], "900 K": [-45, -68, -126, null]}, "second": {"300 K": [-65, -127, -52, null], "600 K": [-41, -122, -100, null], "900 K": [-25, -96, -135, null]}, "third": {"300 K": [-120, -122, -49, null], "600 K": [-90, -88, -91, null], "900 K": [-77, -47, -111, null]}}, "conductivity_over_relaxation_time_1e18_per_ohm_m_s": {"300 K": [0.55, 1.3, 9.8, null], "600 K": [1.9, 2.3, 9.2, null], "900 K": [4.0, 4.2, 8.7, null]}, "conductivity_over_relaxation_time_by_axis_1e18_per_ohm_m_s": {"best conducting": {"300 K": [0.64, 1.5, 11, null], "600 K": [2.2, 2.6, 11, null], "900 K": [4.7, 4.9, 9.9, null]}, "second": {"300 K": [0.51, 1.3, 9.4, null], "600 K": [1.8, 2.1, 9.0, null], "900 K": [3.7, 3.9, 8.6, null]}, "third": {"300 K": [0.49, 1.2, 8.7, null], "600 K": [1.8, 2.1, 8.1, null], "900 K": [3.7, 3.9, 7.5, null]}}, "undoped_seebeck_coefficient_microvolt_per_K": {"300 K": -58, "600 K": -55, "900 K": -46}, "undoped_seebeck_coefficient_with_scattering_by_density_of_states_microvolt_per_K": {"300 K": -119, "600 K": -103, "900 K": -84}, "undoped_seebeck_coefficient_by_axis_microvolt_per_K": {"best conducting": {"300 K": -40, "600 K": -48, "900 K": -42}, "second": {"300 K": -39, "600 K": -35, "900 K": -22}, "third": {"300 K": -102, "600 K": -85, "900 K": -74}}, "undoped_conductivity_over_relaxation_time_1e18_per_ohm_m_s": {"300 K": 0.51, "600 K": 1.9, "900 K": 4.0}, "undoped_conductivity_over_relaxation_time_by_axis_1e18_per_ohm_m_s": {"best conducting": {"300 K": 0.61, "600 K": 2.2, "900 K": 4.6}, "second": {"300 K": 0.49, "600 K": 1.8, "900 K": 3.7}, "third": {"300 K": 0.45, "600 K": 1.7, "900 K": 3.7}}, "undoped_carriers_of_each_sign_per_cm3": {"300 K": 2.8e+18, "600 K": 1.2e+19, "900 K": 3e+19}, "fermi_level_above_the_conduction_band_bottom_eV": {"300 K": [0.02, 0.07, 0.26, null], "600 K": [0.04, 0.07, 0.24, null], "900 K": [0.06, 0.08, 0.2, null]}, "conductivity_mass_in_electron_masses": {"300 K": [0.22, 0.22, 0.29, null], "600 K": [0.24, 0.25, 0.31, null], "900 K": [0.3, 0.3, 0.35, null]}, "seebeck_mass_in_electron_masses": {"300 K": [0.24, 0.25, 0.36, null], "600 K": [0.28, 0.28, 0.37, null], "900 K": [0.34, 0.35, 0.41, null]}, "highest_power_factor_over_relaxation_time_1e10_W_per_m_K2_s": {"300 K": 2.6, "600 K": 8.9, "900 K": 16}, "doping_at_that_power_factor_per_cm3": {"300 K": 2e+20, "600 K": 2e+20, "900 K": 3e+20}, "seebeck_coefficient_at_that_power_factor_microvolt_per_K": {"300 K": -44, "600 K": -80, "900 K": -99}, "with_a_coefficient_of_at_least_100_microvolt_per_K": {"highest_power_factor_over_relaxation_time_1e10_W_per_m_K2_s": {"300 K": 2.3, "600 K": 8.3, "900 K": 16}, "doping_at_that_power_factor_per_cm3": {"300 K": 2e+19, "600 K": 9e+19, "900 K": 3e+20}, "seebeck_coefficient_at_that_power_factor_microvolt_per_K": {"300 K": -100, "600 K": -101, "900 K": -100}}, "gap_of_these_bands_eV": 0.02}, "structure": {"cell": {"a": 8.645, "b": 8.661, "c": 7.406, "beta": 125.35}, "sites": [["Cu", "4b", 0, 0.2374, 0], ["Cd", "2a", 0.4826, 0, 0.478], ["Sn", "2a", 0.0055, 0, 0.483], ["Te", "2a", 0.6099, 0, 0.2022], ["Te", "4b", 0.1379, 0.2489, 0.7732], ["Se", "2a", 0.1045, 0, 0.2104]], "relaxed_in": "r²SCAN+rVV10", "starting_structure": "a calculated one from the Open Quantum Materials Database"}, "ground_state": {"method": "r²SCAN+rVV10", "program": "dft", "energy_above_hull_meV_per_atom": 25, "magnetic_order": "none"}, "notes_on_the_results": {"notes": ["The undoped crystal's own electrons and holes change the coefficient by 10 μV/K or more up to 10¹⁹ per cm³ at 300 K, up to 10¹⁹ at 600 K and up to 10²⁰ at 900 K, and the second set's often at heavier doping and lower temperature too. Those values hang on the gap, and on giving electrons and holes the same relaxation time. r²SCAN usually makes a gap too narrow. HSE06 gives these bands a gap of 0.51 eV.", "The bands have a gap of 0.02 eV, against a gap of 0.12 eV without spin–orbit coupling. A narrow gap or an overlap can change much with the method, and these results with it.", "Within 0.3 eV of their bottom, the conduction bands have minima at the zone-boundary point k = (1, 0, −0.5) (one valley), at Γ (one valley, 0.05 eV higher) and at the zone-boundary point k = (0, 1, 0) (one valley, 0.25 eV higher). Here k is in the reciprocal axes of the conventional cell. Valleys with a barrier of under 15 meV between them count as one.", "A null Seebeck coefficient at one doping is where the Fermi level would lie over 0.5 eV beyond the gap, which wasn't calculated.", "The highest power factor is sought among the dopings of 10¹⁷ to 10²¹ per cm³ that give the coefficient the carriers' own sign, and leave the Fermi level within 0.5 eV of the gap. At 300, 600 and 900 K its coefficient is under 100 μV/K in size, so the carriers' own conduction of heat would leave a poor thermoelectric."]}, "run_times": {"this_property": ["r²SCAN single point, 2 runs (8 atoms): 10 s (45 k-points) and 27 s (180 k-points) on 4 vCPUs.", "r²SCAN single point with band energies (8 atoms, 5×5×5 k-mesh, bands at 194 k-points): 20 s on 16 vCPUs (AMD EPYC).", "r²SCAN single point with band energies, 2 runs (8 atoms, 5×5×5 k-mesh): 19 s (bands at 9 k-points) and 22 s (bands at 10 k-points) on 4 vCPUs (AMD EPYC).", "r²SCAN+SOC single point with band energies, 4 runs (8 atoms, 75 k-points): from 27 s (bands at 23 k-points) to 2.2 min (bands at 232 k-points) on 16 vCPUs (AMD EPYC), summing to 4.8 min.", "BoltzTraP2, band interpolation and Boltzmann transport (8 atoms, 10 bands, 414 irreducible k-points): 22 s on 4 vCPUs (AMD EPYC).", "BoltzTraP2, band interpolation and search for valleys (8 atoms, 10 bands, 414 irreducible k-points): 18 s on 4 vCPUs (AMD EPYC).", "Together these used 90 vCPU-minutes."]}}